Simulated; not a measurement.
{"material": "amorphous Dy₀.₆Al₀.₄O₁.₅ on monolayer WS₂", "family": "amorphous insulators on monolayer channels", "design": {"channel": "WS2", "host": "Dy", "guest": "Al", "share": 0.4, "nitrogen": 0}, "what": "one periodic stack of amorphous Dy₀.₆Al₀.₄O₁.₅ and monolayer WS₂, with two interfaces", "formula": "Al19Dy29W12H8O76S24", "method": "A stack is periodic, with one perfect trigonal prismatic sheet of 12 formula units between the two faces of a film of the insulator. The film was melted and quenched alone by the learned potential PET-MAD, with every mass set to 25 u, and four hydrogens on each face, which extra anions balance (two H₂O in an oxide). Restraints kept it within 21 Å, the anions apart, and each hydrogen on an anion near its face. That potential, with D3's dispersion, laid the sheet on the film and set the stack's height. Then r²SCAN+rVV10 relaxed its atoms for up to about eight steps at Γ, and r²SCAN at one other k-point lined up the sheet and the film's middle by the potentials at their atoms. The insulator's edges are medians over 6 cells of the glass alone, which PET-MAD quenched and r²SCAN relaxed. They are from PBE0 with 1/ε∞ of exact exchange, in one snapshot of PET-MAD's zero-point and 300 K vibrations. The sheet is cut from the 2H crystal, as r²SCAN+rVV10 relaxes that. Its edges are the free sheet's in HSE06, each moved as spin–orbit coupling moves r²SCAN's. The code is our DFT code, but for the crystal, the spin–orbit shifts and the glass's ε∞, which are VASP's.", "check_against_measurements": {"summary": "This method failed its check, against 20 barriers for holes by photoemission on MoS₂ and WS₂ of one or more layers. A change of insulator was 1.31 eV off (root mean square), where 0.5 was allowed and predicting no change gives 1.28. The values were 1.0 eV off, and the worst, one each of TiO₂ and ZnO, 2.5 eV. Three changes of channel on silica were 0.95 eV off, against 0.57. Six conduction edges by internal photoemission were from 0.4 eV too low to 1.4 eV too high. These figures are from before hydrogen was tethered to the anions in the melt. The channel's gap, which the barrier for electrons subtracts, is unchecked, as are the density, the permittivity and the bonds.", "properties": {}}, "known_limit": "Where our DFT code holds a lanthanide's 4f shell in the core, it uses pslibrary's PAW files with an added f projector. That projector was set by agreement with VASP, so a repeat in VASP isn't wholly independent.", "caveats": ["The barriers rest on the dipoles of the film's faces, which the potential and the assumed amount of hydrogen set, and the standard errors leave that out. The potential feels no long-range field, and nothing keeps a film unpolarised. So a stack's barriers are for the film's middle, between faces whose own can differ by 2 eV. An insulator that is grown on a sheet may meet it quite differently, and its screening of the sheet's gap isn't included.", "A stack has a gap if r²SCAN gives it over 0.3 eV at its one k-point. The others are averaged in, and the mean is unsound if they are the majority.", "The learned potential treated Dy as Y. DFT has Dy with its 4f shell in the core, so the edges leave out any 4f levels.", "By our own rule, a cell is partly crystallised if its cations' strongest Bragg peak is over half a perfect crystal's. Glassy ones have 0.15 to 0.4 of it, and some lie between.", "The hybrid's gaps of these glasses can miss those of real films by about 2 eV either way. Silica's is 9.9 eV against a measured 8.9 (Afanas'ev and Stesmans, 2000).", "The quick quench leaves defects in some films, such as molecules of water, or silicon with under four anions."], "this_stack": {"electron_barrier_ev": 3.069, "hole_barrier_ev": 1.095, "r2scan_gap_at_one_k_point_ev": 1.888}, "mean_of_all_stacks": {"electron_barrier_ev": 2.93, "hole_barrier_ev": 1.237, "percent_with_a_gap": 100.0}, "partly_crystallised": false, "strongest_bragg_peak_of_the_cations": 0.446, "closest_pair_across_without_hydrogen": {"atoms": "S–O", "angstrom": 3.05}, "hydrogens_on_no_anion": 0, "oxygens_with_two_or_more_hydrogens": 0, "quench_ps": 15.0, "structure_from_learned_potential": {"lattice_angstrom": [[10.97, 0.0, 0.0], [-5.485, 9.5, 0.0], [0.0, 0.0, 25.293]], "sites_fractional": [["W", 0.1539, 0.6559, 0.0642], ["S", 0.8214, 0.323, 0.0027], ["S", 0.8211, 0.3229, 0.1262], ["W", 0.3211, 0.9901, 0.0644], ["S", 0.9877, 0.656, 0.0025], ["S", 0.9875, 0.6567, 0.126], ["W", 0.1548, 0.1562, 0.0642], ["S", 0.8212, 0.8227, 0.0019], ["S", 0.8193, 0.8222, 0.1258], ["W", 0.3189, 0.4874, 0.0635], ["S", 0.9879, 0.1562, 0.0025], ["S", 0.9878, 0.1552, 0.1261], ["W", 0.4881, 0.8247, 0.0631], ["S", 0.1532, 0.4892, 0.0023], ["S", 0.1546, 0.4898, 0.1261], ["W", 0.4865, 0.3213, 0.0643], ["S", 0.1542, 0.9894, 0.0026], ["S", 0.1539, 0.9894, 0.1265], ["W", 0.655, 0.6566, 0.0635], ["S", 0.3209, 0.3218, 0.0021], ["S", 0.3214, 0.3234, 0.126], ["W", 0.8212, 0.989, 0.064], ["S", 0.4871, 0.6559, 0.0021], ["S", 0.4865, 0.657, 0.1226], ["W", 0.6543, 0.1561, 0.0644], ["S", 0.32, 0.823, 0.0022], ["S", 0.3221, 0.8234, 0.1253], ["W", 0.8218, 0.4895, 0.0645], ["S", 0.4877, 0.1557, 0.0025], ["S", 0.4879, 0.1562, 0.1263], ["W", 0.9871, 0.8225, 0.0643], ["S", 0.6539, 0.4878, 0.0032], ["S", 0.6544, 0.4904, 0.1254], ["W", 0.9879, 0.3227, 0.0646], ["S", 0.6561, 0.9908, 0.0021], ["S", 0.6543, 0.9887, 0.1256], ["Dy", 0.0905, 0.1246, 0.2568], ["Dy", 0.5299, 0.0824, 0.6662], ["O", 0.7935, 0.5831, 0.7084], ["O", 0.4969, 0.5598, 0.3301], ["O", 0.7687, 0.934, 0.5051], ["O", 0.0776, 0.1471, 0.3397], ["O", 0.2478, 0.0949, 0.3999], ["O", 0.704, 0.427, 0.6163], ["O", 0.4227, 0.124, 0.485], ["O", 0.1953, 0.9428, 0.6028], ["Dy", 0.679, 0.3655, 0.3137], ["O", 0.7344, 0.339, 0.7922], ["O", 0.9477, 0.5241, 0.5284], ["O", 0.4669, 0.2398, 0.6934], ["O", 0.0161, 0.845, 0.372], ["Dy", 0.8242, 0.9279, 0.7777], ["O", 0.3948, 0.7209, 0.3877], ["O", 0.5427, 0.4526, 0.7692], ["Al", 0.5827, 0.8582, 0.8695], ["O", 0.6093, 0.9232, 0.5974], ["Dy", 0.1606, 0.9078, 0.7747], ["O", 0.9388, 0.3657, 0.447], ["Dy", 0.0955, 0.2925, 0.4093], ["O", 0.2901, 0.7729, 0.7802], ["Al", 0.7845, 0.9513, 0.4365], ["Dy", 0.0324, 0.0521, 0.522], ["Al", 0.3223, 0.0438, 0.5469], ["O", 0.8722, 0.7808, 0.5673], ["O", 0.3025, 0.8681, 0.5246], ["Dy", 0.077, 0.4461, 0.2793], ["Dy", 0.6366, 0.3012, 0.5458], ["Dy", 0.7945, 0.5617, 0.7936], ["O", 0.0102, 0.0436, 0.8321], ["O", 0.9054, 0.2658, 0.3529], ["O", 0.2343, 0.5182, 0.5606], ["Al", 0.8138, 0.1391, 0.3006], ["Dy", 0.8948, 0.4737, 0.667], ["O", 0.7967, 0.9417, 0.6859], ["Al", 0.2183, 0.5892, 0.7634], ["Al", 0.6258, 0.844, 0.6576], ["O", 0.7593, 0.1931, 0.5388], ["Dy", 0.9997, 0.3541, 0.542], ["O", 0.083, 0.6234, 0.3324], ["O", 0.7436, 0.7784, 0.4169], ["O", 0.7556, 0.2293, 0.6905], ["O", 0.7638, 0.6027, 0.8899], ["Dy", 0.8683, 0.7794, 0.6599], ["O", 0.7612, 0.9066, 0.8818], ["O", 0.5765, 0.8456, 0.7986], ["Al", 0.7459, 0.203, 0.7612], ["Dy", 0.0561, 0.7788, 0.2857], ["O", 0.733, 0.9506, 0.3128], ["O", 0.3693, 0.3985, 0.6245], ["Dy", 0.2585, 0.9138, 0.4429], ["O", 0.5039, 0.6461, 0.5218], ["O", 0.5493, 0.4128, 0.2497], ["Al", 0.7914, 0.2437, 0.4071], ["O", 0.2486, 0.3717, 0.2573], ["Al", 0.0688, 0.0202, 0.3829], ["O", 0.2102, 0.0125, 0.284], ["Al", 0.2037, 0.6403, 0.3792], ["Al", 0.327, 0.0838, 0.3362], ["Dy", 0.9255, 0.1724, 0.6704], ["O", 0.4673, 0.1313, 0.5921], ["Dy", 0.3952, 0.748, 0.5546], ["O", 0.5273, 0.6747, 0.8814], ["O", 0.0244, 0.7002, 0.6418], ["O", 0.1007, 0.9135, 0.4922], ["Dy", 0.2343, 0.5042, 0.6521], ["O", 0.1369, 0.6626, 0.4396], ["Dy", 0.4696, 0.2918, 0.4272], ["O", 0.0773, 0.515, 0.7202], ["O", 0.1514, 0.6618, 0.2366], ["Al", 0.4289, 0.4733, 0.269], ["O", 0.4976, 0.9493, 0.8843], ["O", 0.928, 0.8695, 0.2545], ["O", 0.5249, 0.6468, 0.2373], ["Dy", 0.0474, 0.7479, 0.5517], ["Al", 0.3879, 0.5519, 0.3806], ["O", 0.0161, 0.7085, 0.8193], ["Al", 0.4665, 0.884, 0.7602], ["O", 0.8632, 0.4299, 0.2575], ["O", 0.8536, 0.6139, 0.4471], ["Al", 0.2065, 0.824, 0.6501], ["O", 0.3558, 0.9487, 0.3608], ["Dy", 0.547, 0.9421, 0.3524], ["O", 0.3526, 0.4213, 0.4287], ["O", 0.8817, 0.1604, 0.767], ["O", 0.7235, 0.7119, 0.8077], ["Dy", 0.5718, 0.4712, 0.6709], ["O", 0.9446, 0.2089, 0.2526], ["O", 0.6534, 0.1431, 0.3064], ["Dy", 0.7216, 0.755, 0.2881], ["Al", 0.7099, 0.726, 0.8775], ["O", 0.229, 0.4638, 0.8081], ["O", 0.2875, 0.95, 0.7002], ["O", 0.2678, 0.1381, 0.7917], ["Al", 0.9597, 0.5378, 0.4585], ["O", 0.7055, 0.0525, 0.4164], ["O", 0.9702, 0.0506, 0.4317], ["O", 0.6819, 0.3152, 0.4028], ["O", 0.3637, 0.5998, 0.7249], ["O", 0.6294, 0.688, 0.6506], ["O", 0.253, 0.169, 0.5555], ["O", 0.1168, 0.2753, 0.4964], ["O", 0.0064, 0.3757, 0.6276], ["O", 0.2898, 0.7314, 0.6298], ["O", 0.5222, 0.8878, 0.6955], ["O", 0.1379, 0.2325, 0.6966], ["Dy", 0.2728, 0.1709, 0.6454], ["Al", 0.752, 0.035, 0.5561], ["O", 0.982, 0.8865, 0.7343], ["Dy", 0.3473, 0.4126, 0.5301], ["O", 0.791, 0.6188, 0.3305], ["Dy", 0.4735, 0.5935, 0.7964], ["O", 0.4596, 0.2572, 0.3385], ["Dy", 0.4877, 0.2374, 0.7782], ["Al", 0.8497, 0.7054, 0.3916], ["O", 0.5555, 0.0746, 0.7647], ["O", 0.9225, 0.1051, 0.5862], ["O", 0.205, 0.4822, 0.3599], ["O", 0.5672, 0.4316, 0.5022], ["Dy", 0.1323, 0.2407, 0.7848], ["Dy", 0.704, 0.674, 0.5055], ["H", 0.1876, 0.6847, 0.2012], ["H", 0.5834, 0.4363, 0.2138], ["H", 0.5112, 0.6608, 0.2006], ["H", 0.8407, 0.3895, 0.2224], ["H", 0.4691, 0.9575, 0.9194], ["H", 0.0467, 0.6869, 0.8518], ["H", 0.9511, 0.0243, 0.8633], ["H", 0.754, 0.5568, 0.9233]]}, "structure_after_r2scan": {"lattice_angstrom": [[10.97, 0.0, 0.0], [-5.485, 9.5, 0.0], [0.0, 0.0, 25.293]], "sites_fractional": [["W", 0.1013, 0.5717, 0.0629], ["S", 0.7685, 0.2382, 0.0016], ["S", 0.7678, 0.2387, 0.1259], ["W", 0.2683, 0.9063, 0.0627], ["S", 0.9348, 0.5722, 0.0012], ["S", 0.9358, 0.5721, 0.1256], ["W", 0.1009, 0.0713, 0.0637], ["S", 0.7679, 0.7403, 0.0021], ["S", 0.7675, 0.7374, 0.1261], ["W", 0.2671, 0.4046, 0.0636], ["S", 0.9345, 0.0719, 0.002], ["S", 0.9358, 0.0726, 0.1265], ["W", 0.436, 0.7385, 0.0627], ["S", 0.1007, 0.404, 0.0014], ["S", 0.1015, 0.4066, 0.1259], ["W", 0.4342, 0.238, 0.0635], ["S", 0.1002, 0.9051, 0.0011], ["S", 0.102, 0.9046, 0.1257], ["W", 0.601, 0.572, 0.0634], ["S", 0.2672, 0.238, 0.0016], ["S", 0.2674, 0.238, 0.126], ["W", 0.7688, 0.9059, 0.0645], ["S", 0.4338, 0.5703, 0.001], ["S", 0.4338, 0.571, 0.125], ["W", 0.6014, 0.0719, 0.0636], ["S", 0.2691, 0.7391, 0.0006], ["S", 0.2697, 0.7397, 0.1235], ["W", 0.769, 0.4055, 0.0635], ["S", 0.4356, 0.0731, 0.0012], ["S", 0.4341, 0.0715, 0.1255], ["W", 0.9347, 0.7383, 0.0637], ["S", 0.6016, 0.4053, 0.0015], ["S", 0.6017, 0.405, 0.125], ["W", 0.935, 0.2386, 0.0641], ["S", 0.6042, 0.9061, 0.002], ["S", 0.6007, 0.9049, 0.126], ["Dy", 0.1065, 0.1488, 0.2606], ["Dy", 0.5421, 0.1026, 0.6649], ["O", 0.8116, 0.6105, 0.7058], ["O", 0.5097, 0.5943, 0.3329], ["O", 0.7802, 0.9579, 0.5058], ["O", 0.0949, 0.1704, 0.3424], ["O", 0.2704, 0.1185, 0.4002], ["O", 0.7132, 0.4446, 0.616], ["O", 0.4439, 0.1532, 0.4854], ["O", 0.2031, 0.9635, 0.6028], ["Dy", 0.6975, 0.3977, 0.3151], ["O", 0.7509, 0.3643, 0.7903], ["O", 0.9557, 0.543, 0.5284], ["O", 0.483, 0.2621, 0.6929], ["O", 0.0326, 0.8703, 0.3734], ["Dy", 0.8387, 0.9486, 0.7759], ["O", 0.4011, 0.7458, 0.3929], ["O", 0.5623, 0.4788, 0.7659], ["Al", 0.5978, 0.8715, 0.8715], ["O", 0.6227, 0.9489, 0.5989], ["Dy", 0.1774, 0.937, 0.7727], ["O", 0.954, 0.389, 0.446], ["Dy", 0.1103, 0.3151, 0.4113], ["O", 0.3072, 0.7945, 0.7813], ["Al", 0.8015, 0.9762, 0.4376], ["Dy", 0.0451, 0.0741, 0.5242], ["Al", 0.3241, 0.0645, 0.5447], ["O", 0.8973, 0.8132, 0.563], ["O", 0.3263, 0.8914, 0.525], ["Dy", 0.0856, 0.4659, 0.2836], ["Dy", 0.6411, 0.3171, 0.545], ["Dy", 0.8158, 0.5875, 0.7904], ["O", 0.0225, 0.0627, 0.8304], ["O", 0.9244, 0.2905, 0.3518], ["O", 0.2474, 0.5407, 0.5613], ["Al", 0.8278, 0.1605, 0.3005], ["Dy", 0.9066, 0.4948, 0.6651], ["O", 0.8132, 0.964, 0.6859], ["Al", 0.2366, 0.612, 0.7619], ["Al", 0.6423, 0.8678, 0.6581], ["O", 0.7709, 0.216, 0.5395], ["Dy", 0.0115, 0.3769, 0.5424], ["O", 0.086, 0.64, 0.3367], ["O", 0.7573, 0.8031, 0.4176], ["O", 0.7675, 0.2499, 0.6899], ["O", 0.7674, 0.6065, 0.8874], ["Dy", 0.8874, 0.8051, 0.6568], ["O", 0.7755, 0.9186, 0.885], ["O", 0.5932, 0.8666, 0.8004], ["Al", 0.7599, 0.2257, 0.7605], ["Dy", 0.0722, 0.8045, 0.2892], ["O", 0.7513, 0.972, 0.3105], ["O", 0.3846, 0.4228, 0.6248], ["Dy", 0.2918, 0.9416, 0.4435], ["O", 0.5172, 0.6675, 0.5214], ["O", 0.5864, 0.4878, 0.2523], ["Al", 0.807, 0.2684, 0.405], ["O", 0.2628, 0.4002, 0.2586], ["Al", 0.0907, 0.0454, 0.386], ["O", 0.2275, 0.0373, 0.285], ["Al", 0.2093, 0.66, 0.3831], ["Al", 0.3492, 0.111, 0.336], ["Dy", 0.9389, 0.1961, 0.6705], ["O", 0.4705, 0.1514, 0.5922], ["Dy", 0.4124, 0.7705, 0.5564], ["O", 0.541, 0.6879, 0.8818], ["O", 0.0381, 0.7188, 0.6383], ["O", 0.1508, 0.9628, 0.4969], ["Dy", 0.2474, 0.5232, 0.6515], ["O", 0.1454, 0.6894, 0.443], ["Dy", 0.4862, 0.319, 0.4272], ["O", 0.0924, 0.5377, 0.7201], ["O", 0.1611, 0.6825, 0.2412], ["Al", 0.4399, 0.515, 0.2713], ["O", 0.5126, 0.9578, 0.8944], ["O", 0.9463, 0.8937, 0.2533], ["O", 0.5198, 0.6938, 0.2417], ["Dy", 0.0667, 0.7705, 0.5488], ["Al", 0.3998, 0.5791, 0.3844], ["O", 0.0358, 0.7363, 0.8178], ["Al", 0.4845, 0.9076, 0.7618], ["O", 0.8705, 0.4393, 0.2571], ["O", 0.8679, 0.6415, 0.448], ["Al", 0.2193, 0.8455, 0.6489], ["O", 0.3813, 0.9787, 0.3596], ["Dy", 0.5636, 0.9571, 0.3514], ["O", 0.3628, 0.4418, 0.4297], ["O", 0.8956, 0.1823, 0.7665], ["O", 0.7406, 0.7332, 0.8076], ["Dy", 0.5871, 0.4953, 0.6703], ["O", 0.9589, 0.2305, 0.2524], ["O", 0.6693, 0.1656, 0.3089], ["Dy", 0.7368, 0.7758, 0.2843], ["Al", 0.7232, 0.7381, 0.8773], ["O", 0.2463, 0.4868, 0.8073], ["O", 0.3016, 0.9727, 0.699], ["O", 0.2824, 0.1663, 0.7897], ["Al", 0.967, 0.5574, 0.4587], ["O", 0.7242, 0.0768, 0.4148], ["O", 0.9884, 0.0707, 0.4344], ["O", 0.7023, 0.3464, 0.402], ["O", 0.3818, 0.6222, 0.7238], ["O", 0.6496, 0.7142, 0.6477], ["O", 0.2657, 0.1975, 0.5569], ["O", 0.1281, 0.2971, 0.4975], ["O", 0.0202, 0.3977, 0.6276], ["O", 0.3053, 0.7538, 0.631], ["O", 0.5408, 0.9118, 0.6973], ["O", 0.1521, 0.2575, 0.6958], ["Dy", 0.289, 0.1934, 0.645], ["Al", 0.7644, 0.0587, 0.5568], ["O", 0.9981, 0.91, 0.7325], ["Dy", 0.3591, 0.4341, 0.5306], ["O", 0.8091, 0.6476, 0.3304], ["Dy", 0.4885, 0.613, 0.7954], ["O", 0.4774, 0.2865, 0.3365], ["Dy", 0.5038, 0.2634, 0.7768], ["Al", 0.8642, 0.7322, 0.3922], ["O", 0.5694, 0.0974, 0.7663], ["O", 0.9337, 0.1276, 0.5871], ["O", 0.2175, 0.5073, 0.3625], ["O", 0.5806, 0.4553, 0.5012], ["Dy", 0.1443, 0.2636, 0.7834], ["Dy", 0.7176, 0.6962, 0.5055], ["H", 0.2038, 0.707, 0.2068], ["H", 0.5949, 0.4723, 0.2151], ["H", 0.4926, 0.7122, 0.2078], ["H", 0.8444, 0.3753, 0.2276], ["H", 0.416, 0.9023, 0.9055], ["H", 0.0935, 0.7051, 0.835], ["H", 0.9645, 0.0399, 0.8621], ["H", 0.766, 0.5591, 0.9197]]}, "definitions": "The barrier for holes is the channel's valence edge less the insulator's, and that for electrons is the insulator's conduction edge less the channel's. By our own rule, the glass's valence edge passes over one filled level for every 20 anions, which in oxides usually puts it 0.2 to 0.7 eV under the highest, and with nitrogen can put it further. Its conduction edge passes over up to as many empty levels that are spread over fewer than ten atoms.", "run_times": ["r²SCAN and HSE06 on the channel in our DFT code, 2 runs (3 to 12 atoms): 22 to 28 s each on 16 vCPUs (AMD EPYC, Intel Xeon).", "melt, quench and vibrations of the glass with PET-MAD, 6 runs (105 atoms): 849 to 992 s each on 4 vCPUs (Intel Xeon).", "r²SCAN relaxation of the glass in our DFT code, 6 runs (105 atoms): 105 to 225 s each on 16 vCPUs (AMD EPYC).", "levels of the glass in our DFT code, once with HSE06 and twice with dielectric-dependent PBE0, 6 runs (105 atoms): 198 to 584 s each on 16 vCPUs (AMD EPYC, Intel Xeon).", "melt and quench of the film with PET-MAD, 16 runs (132 atoms): 910 to 2,129 s each on 4 vCPUs (AMD EPYC, Intel Xeon).", "relaxation of the sheet on the film with PET-MAD and D3, 16 runs (168 atoms): 279 to 630 s each on 4 vCPUs (AMD EPYC, Intel Xeon).", "r²SCAN+rVV10 relaxation of the stack in our DFT code, 16 runs (168 atoms): 64 to 217 s each on 16 vCPUs (AMD EPYC, Intel Xeon)."]}